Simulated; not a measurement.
{"formula": "K2Co(NO2)2Cl2", "space_group": "P-1", "property": "effective masses", "method": {"name": "r²SCAN+U without spin–orbit coupling or phonons, as the bare bands' conductivity masses, averaged over each edge's carriers at 300 K", "program": "The DFT code and BoltzTraP2 26.3.1"}, "notes": ["A carrier's mass is the harmonic mean over directions.", "The distance to the next band is the least at one k-point, among the states within 0.1 eV of the edge.", "The moments are held in their order, which a real crystal may have lost at 300 K. Another order, even of nearly the same energy, can halve or double a heavy mass.", "Values are capped at 50 mₑ. A heavier mass is only rough, and the interpolation's noise can make it far too light.", "These masses can depend strongly on the U, and with the same U two codes differed by a quarter in one of our tests. Real carriers in such a crystal may hop as small polarons, which are left out.", "The remaining notes are on the crystal's structure and ground state.", "In our tests on oxides, the gap in r²SCAN with a U missed measured ones by 0.5 eV on average, and was about as often too wide as too narrow.", "r²SCAN+U can choose the wrong magnetic order, or give one to a crystal that really has none."], "caution": "Some of these results are doubtful; see the notes after them.", "structure": {"cell": {"a": 4.124, "b": 7.25, "c": 8.18, "alpha": 59.51, "beta": 82.29, "gamma": 76.44}, "sites": [["K", "2i", 0.3857, 0.298, 0.3933], ["Co", "1a", 0, 0, 0], ["N", "2i", 0.3042, 0.2456, 0.8464], ["Cl", "2i", -0.0195, 0.9558, 0.7288], ["O", "2i", 0.1954, 0.4074, 0.6949], ["O", "2i", 0.5703, 0.2514, 0.9013]], "relaxed_in": "r²SCAN+U (U = 2.3 eV on Co)", "starting_structure": "a calculated one from the Alexandria database"}, "values": {"electron_mass_mₑ": 20, "electron_masses_by_direction_mₑ": {"at 5° from a": 8.9, "along [01−1]": 29, "at 11° from [1−1−1]": "over 50"}, "electron_density_of_states_mass_mₑ": 15, "effective_density_of_conduction_states_at_300_K_per_cm3": 1.4e+21, "distance_to_the_next_conduction_band_of_its_spin_eV": 0.11, "hole_mass_mₑ": 6.0, "hole_masses_by_direction_mₑ": {"at 18° from [11−1]": 2.8, "at 16° from [1−11]": 7.2, "at 12° from [1−1−1]": "over 50"}, "hole_density_of_states_mass_mₑ": 5.1, "effective_density_of_valence_states_at_300_K_per_cm3": 2.9e+20, "distance_to_the_next_valence_band_of_its_spin_eV": 0.58}, "ground_state": {"method": "r²SCAN+U", "program": "dft", "energy_above_hull_meV_per_atom": 134, "magnetic_order": "antiferromagnetic"}, "notes_on_the_results": {"notes": ["Electrons: 8.91 mₑ at 5° from a, 29.3 along [01−1] and 8000 at 11° from [1−1−1], with a harmonic mean of 20.5. Their density-of-states mass, with all bands and valleys, is 14.9 mₑ. At the edge's own wavevector, the next band of its spin lies 0.36 eV higher. Among the states within 0.1 eV of the edge, that vertical distance falls to about 0.11 eV.", "Holes: 2.81 mₑ at 18° from [11−1], 7.21 at 16° from [1−11] and 180 at 12° from [1−1−1], with a harmonic mean of 6.00. Their density-of-states mass, with all bands and valleys, is 5.10 mₑ. At the edge's own wavevector, the next band of its spin lies 0.64 eV lower. Among the states within 0.1 eV of the edge, that vertical distance falls to about 0.58 eV.", "The magnetic cell is twice as large as the crystal's primitive cell. That folds the bands, so the next band can be the same one, brought from another wavevector.", "The remaining notes are on the crystal's structure and ground state.", "The crystal's relaxation moved far from the starting structure."], "on_the_method": {"known_error": "We have no test on magnets or on bands as narrow as its electrons' and holes', whose masses depend strongly on the functional and the U, and whose real carriers often hop as small polarons."}}, "run_times": {"this_property": ["r²SCAN+U single point with band energies, 5 runs (22 atoms, 120 k-points, spin-polarised): from 49 s (bands at 1 k-point) to 84 s (bands at 320 k-points) on 16 vCPUs, summing to 6.0 min.", "BoltzTraP2, band interpolation and Boltzmann transport (22 atoms, 10 bands, 336 irreducible k-points): 5 s on 4 vCPUs (AMD EPYC).", "Together these used 96 vCPU-minutes."]}}